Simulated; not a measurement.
{"formula": "Ag2CuPtO4", "space_group": "P2/m", "property": "electric field gradients and quadrupole couplings", "method": {"name": "r²SCAN+U (U = 3 eV on Cu)", "program": "dft", "known_error": "In our tests on 74 crystals, none a known magnet or with a U, 83 quadrupole couplings lay typically 10% from the measured ones, but small ones can be far off, and in four salts with nearly degenerate d orbitals Fe's Mössbauer splittings were mostly 1.6 to 3 times too large."}, "notes": ["The gradients are for atoms at rest. Vzz is the tensor's principal value of largest size. A coupling is the size of eQVzz/h, for the isotope's tabulated quadrupole moment Q (Stone, IAEA, INDC(NDS)-0833, 2021). A site's number counts its element's sites in the structure's order.", "Spin–orbit coupling is left out, which can move the gradients at and beside Pt. In our tests it moved some heavy elements' by next to nothing, and Bi's in Bi₂Se₃ by over half.", "The gradients are those of the magnetic state, whose order, uneven filling of the orbitals or slight distortion can give a site a gradient or an asymmetry that the structure's symmetry forbids. Where it makes a site's atoms differ, the largest is given. An NQR line leaves out the hyperfine field of that order, which would split it.", "The remaining notes are on the crystal's structure and ground state.", "In our tests on ten oxides and oxychlorides of divalent Cu, the gap in r²SCAN with a U missed measured ones by 0.4 eV on average, and was from 1.0 too narrow to 0.4 too wide.", "r²SCAN+U can choose the wrong magnetic order, or give one to a crystal that really has none.", "Where Cu is beyond divalent, the gap and the moments can be false: r²SCAN with a U gave both to LaCuO₃, whose films are paramagnetic metals (Wang et al., arXiv:2504.07369, 2025)."], "caution": "Some of these results are doubtful; see the notes after them.", "structure": {"cell": {"a": 6.351, "b": 3.001, "c": 6.287, "beta": 118.78}, "sites": [["Ag", "1a", 0, 0, 0], ["Ag", "1d", 0.5, 0, 0], ["Cu", "1c", 0, 0, 0.5], ["Pt", "1h", 0.5, 0.5, 0.5], ["O", "2m", 0.3623, 0, 0.2605], ["O", "2n", 0.2186, 0.5, 0.5628]], "relaxed_in": "r²SCAN+U (U = 3 eV on Cu)", "starting_structure": "a calculated one, made by putting other elements into a structure from the Materials Project or the Crystallography Open Database and relaxing it with the learned potential PET-OMat"}, "values": {"sites": {"Ag1": {"Vzz_1e21_V_per_m2": -17.8, "asymmetry": 0.28}, "Ag2": {"Vzz_1e21_V_per_m2": -14.0, "asymmetry": 0.35}, "Cu": {"Vzz_1e21_V_per_m2": -5.95, "asymmetry": 0.41, "Vzz_axis": "at 87° to its shortest bond (to O)", "isotope": "63Cu", "quadrupole_coupling_size_MHz": 31.7, "highest_NQR_line_MHz": 16.3}, "Pt": {"Vzz_1e21_V_per_m2": null}, "O1": {"Vzz_1e21_V_per_m2": -10.3, "asymmetry": 0.01, "isotope": "17O", "quadrupole_coupling_size_MHz": 6.37, "highest_NQR_line_MHz": 1.91}, "O2": {"Vzz_1e21_V_per_m2": -9.05, "asymmetry": 0.98, "isotope": "17O", "quadrupole_coupling_size_MHz": 5.6, "highest_NQR_line_MHz": 1.49}}}, "ground_state": {"method": "r²SCAN+U", "program": "dft", "energy_above_hull_meV_per_atom": 0, "magnetic_order": "antiferromagnetic"}, "notes_on_the_results": {"notes": ["In 10²¹ V/m², Vzz comes out as −19.8 (asymmetry 0.08) at Pt. That isn't given as a value, since it's what is left of large parts that cancel, on which our codes have disagreed.", "By Löwdin's projections, Cu's d orbitals hold 9.32 electrons, and dxy + dx²−y² − (dxz + dyz)/2 − dz² is −0.54, with z along the axis of Vzz. These counts move charge from anions to cations, so they compare only between sites with like neighbours, and to about 0.03 electron. A positive imbalance makes Vzz more positive, but uneven p orbitals, which aren't counted, often outweigh it.", "Where the asymmetry is near 1, Vzz's sign and axis say little.", "The remaining notes are on the crystal's structure and ground state.", "The electrons with a U may settle in several states, and this is the lowest that a search found in this cell."]}, "run_times": {"this_property": ["r²SCAN+U single point with electric field gradients (16 atoms, 180 k-points, spin-polarised): 42 s on 16 vCPUs (AMD EPYC).", "r²SCAN+U single point (16 atoms, 180 k-points, spin-polarised): 36 s on 16 vCPUs (AMD EPYC).", "Together these used 21 vCPU-minutes."]}}